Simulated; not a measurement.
{"formula": "Y6IrSb2", "space_group": "P-62m", "property": "electric field gradients and quadrupole couplings", "method": {"name": "r²SCAN+rVV10", "program": "dft", "known_error": "These runs use the DFT code's usual PAW data, as the ground state did."}, "notes": ["The gradients are for atoms at rest. Vzz is the tensor's principal value of largest size. A coupling is the size of eQVzz/h, for the isotope's tabulated quadrupole moment Q (Stone, IAEA, INDC(NDS)-0833, 2021). A site's number counts its element's sites in the structure's order.", "Spin–orbit coupling is left out, which can move the gradients at and beside Ir and Sb. In our tests it moved some heavy elements' by next to nothing, and Bi's in Bi₂Se₃ by over half.", "The gradients are those of the magnetic state, whose order, uneven filling of the orbitals or slight distortion can give a site a gradient or an asymmetry that the structure's symmetry forbids. Where it makes a site's atoms differ, the largest is given. An NQR line leaves out the hyperfine field of that order, which would split it.", "The remaining notes are on the crystal's structure and ground state.", "r²SCAN+rVV10 can give a metal moments that are too large, or that the real one lacks, and can choose the wrong order."], "caution": "Some of these results are doubtful; see the notes after them.", "structure": {"cell": {"a": 8.234, "c": 4.145}, "sites": [["Y", "3f", 0.3994, 0, 0], ["Y", "3g", 0.7591, 0, 0.5], ["Ir", "1a", 0, 0, 0], ["Sb", "2d", "1/3", "2/3", 0.5]], "relaxed_in": "r²SCAN+rVV10", "starting_structure": "a calculated one from the Open Quantum Materials Database"}, "values": {"sites": {"Y1": {"Vzz_1e21_V_per_m2": -2.36, "asymmetry": 0.7}, "Y2": {"Vzz_1e21_V_per_m2": -3.73, "asymmetry": 0.99}, "Ir": {"Vzz_1e21_V_per_m2": 22.3, "asymmetry": 0.0, "Vzz_axis": "along c", "isotope": "191Ir", "quadrupole_coupling_size_MHz": 440, "highest_NQR_line_MHz": 220}, "Sb": {"Vzz_1e21_V_per_m2": -2.18, "asymmetry": 0.0, "isotope": "121Sb", "quadrupole_coupling_size_MHz": 28.6, "highest_NQR_line_MHz": 8.58}}}, "ground_state": {"method": "r²SCAN+rVV10", "program": "dft", "energy_above_hull_meV_per_atom": 19, "magnetic_order": "ferromagnetic"}, "notes_on_the_results": {"notes": ["By Löwdin's projections in the DFT code, Ir's d orbitals hold 8.07 electrons, and dxy + dx²−y² − (dxz + dyz)/2 − dz² is 0.00, with z along the axis of Vzz. These counts move charge from anions to cations, so they compare only between sites with like neighbours, and to about 0.03 electron. A positive imbalance makes Vzz more positive, but uneven p orbitals, which aren't counted, often outweigh it.", "The gradient at Ir is less sure than the known error says.", "At Y1, Y2 and Sb, a coarser mesh of k-points may change the gradient by up to a quarter, or by 0.04 × 10²¹ V/m² where it is small.", "Where the asymmetry is near 1, Vzz's sign and axis say little."]}, "run_times": {"this_property": ["r²SCAN+rVV10 single point with electric field gradients (9 atoms, 2,000 k-points, spin-polarised): 2.2 min on 16 vCPUs (Intel Xeon).", "r²SCAN+rVV10 single point with electric field gradients on a coarser k-mesh as a check (9 atoms, 960 k-points, spin-polarised): 5.4 min on 4 vCPUs (Intel Xeon).", "r²SCAN+rVV10 single point (9 atoms, 432 k-points, spin-polarised): 54 s on 16 vCPUs (AMD EPYC).", "Together these used 71 vCPU-minutes."]}}